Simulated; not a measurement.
{"formula": "CeAuGeH", "space_group": "P4/nmm", "property": "band gap", "method": {"name": "HSE06, without phonons or spin–orbit coupling", "program": "dft", "known_error": "In our tests HSE06 closed several narrow gaps, of up to 0.3 eV, and an optical one of 0.75 eV. A zero can also be false where the real crystal has a lower symmetry."}, "notes": ["The remaining notes are on the crystal's structure and ground state.", "r²SCAN leaves the 4f electron of trivalent Ce at the Fermi level, which can make an insulator a metal. A partly filled 4f shell has several states in r²SCAN, and a calculation can end in one that is up to 0.1 eV per atom above the lowest.", "r²SCAN can give a metal moments that are too large, or that the real one lacks, and can choose the wrong order."], "caution": "Some of these results are doubtful; see the notes after them.", "structure": {"origin_choice": 2, "cell": {"a": 4.29, "c": 7.472}, "sites": [["Ce", "2c", 0.25, 0.25, 0.343], ["Au", "2a", 0.75, 0.25, 0], ["Ge", "2c", 0.25, 0.25, 0.7881], ["H", "2b", 0.75, 0.25, 0.5]], "relaxed_in": "r²SCAN", "starting_structure": "a calculated one, made by putting other elements into a structure from the Materials Project or the Crystallography Open Database and relaxing it with the learned potential PET-OMat"}, "values": {"band_gap_eV": 0.0, "sizes_of_the_largest_moments_within_atomic_spheres_μB": {"Ce": 0.94}}, "ground_state": {"method": "r²SCAN", "program": "dft", "energy_above_hull_meV_per_atom": 8, "band_gap_eV": 0.0, "band_gap_with_spin_orbit_eV": 0.0, "magnetic_order": "antiferromagnetic"}, "notes_on_the_results": {"notes": ["HSE06's state is the lower of two that were found with the d or f orbitals filled differently, by 5 meV per atom.", "The remaining notes are on the crystal's structure and ground state.", "A distortion to a lower symmetry shifts atoms by up to 0.01 Å, which is averaged out in the structure that is given."]}, "run_times": {"this_property": ["HSE06 single point with band energies, 2 runs (8 atoms, 120 k-points, bands at 13 k-points, spin-polarised): 5.9 to 26 min each on 16 vCPUs.", "PBEsol+U single point, 2 runs (8 atoms, 18 k-points, spin-polarised): 22 s to 1.9 min each on 4 vCPUs (Intel Xeon).", "PBEsol+U search for the lowest filling of the orbitals (8 atoms, 18 k-points, spin-polarised, light settings): 29 s on 4 vCPUs (Intel Xeon).", "Together these used 8.8 vCPU-hours."]}}